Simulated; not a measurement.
{"formula": "Hf4BiSbAs2", "space_group": "P-6m2", "property": "optical response and colour of a metal", "method": {"name": "r²SCAN", "program": "dft", "known_error": "In our tests on 21 metals, its reflectance near 633 nm missed the measured one by 4 percentage points in the median, but by 19 to 28 in copper, TiN and AuAl₂, and in an earlier test by 38 in VN."}, "notes": ["The spectrum is that of independent particles, without local fields or spin–orbit coupling. The free electrons' damping isn't calculated, but taken as 0.1 eV. The transitions between bands are smeared by 0.1 eV, and their lifetimes, which would smooth peaks and dips, are left out.", "A reflectance is a flat surface's at normal incidence, and the colour is that of its mirror reflection in daylight. They and ε are means over polarisations. The film is free-standing and has that mean ε, and the sunlight is AM1.5G. The sphere is far smaller than the wavelength, and a value for a range is a mean over photon energy. The dip is the lowest clear local minimum from 390 to 750 nm, and its place is only rough.", "The lowest plasmon is taken as the first energy at which ε₁ rises through zero with an ε₂ under 2, or under 5 if that zero is sharp. The strongest peak of energy loss can lie far higher. Over 8 eV ε₁ often grazes zero, so the plasmon can be many eV wide, and another zero could have counted. Its energy hasn't been tested against measurement."], "structure": {"cell": {"a": 3.92, "c": 13.238}, "sites": [["Hf", "2g", 0, 0, 0.3591], ["Hf", "2h", "1/3", "2/3", 0.1486], ["Bi", "1a", 0, 0, 0], ["Sb", "1d", "1/3", "2/3", 0.5], ["As", "2i", "2/3", "1/3", 0.253]], "relaxed_in": "r²SCAN", "starting_structure": "a calculated one from the Open Quantum Materials Database"}, "values": {"unscreened_plasma_energy_of_free_electrons_eV": 2.42, "least_unscreened_plasma_energy_over_polarisations_eV": 2.01, "polarisation_of_plasmon_and_onset": "across c", "lowest_plasmon_eV": 18.62, "interband_onset_eV": null, "reflectance_percent": {"450 nm": 47, "550 nm": 43, "633 nm": 44, "650 nm": 44}, "permittivity_at_633_nm": {"ε1": 5.6, "ε2": 16}, "dip_in_reflectance": {"wavelength_nm": 540, "reflectance_percent": 43}, "interband_ε2": {"0.5 eV": 57, "0.75 eV": 41, "1 eV": 33, "1.25 eV": 29, "1.5 eV": 22, "2 eV": 15, "3 eV": 16, "5 eV": 9.8}, "colour_CIELAB": {"L*": 72, "a*": 2, "b*": -4, "C*": 4}, "sunlight_absorbed_by_an_opaque_piece_percent": 48, "daylight_through_a_10_nm_film_percent": 28, "width_of_hyperbolic_range_eV": 0.0, "absorption_of_a_small_sphere_in_water_um2_per_um3": {"400 to 700 nm": 12, "700 to 1350 nm": 6.0}, "mean_interband_ε2_from_800_to_2500_nm": 35}, "ground_state": {"method": "r²SCAN", "program": "dft", "energy_above_hull_meV_per_atom": 0, "magnetic_order": "none"}, "notes_on_the_results": {"notes": ["The free electrons' plasma energy is 2.42 eV (2.6 across c and 2.0 along c). The plasmon is given for light polarised across c, where the crystal conducts best. That polarisation's ε₁ first rises through zero at 0.62 eV, but with an ε₂ of 52 that is too damped to count as a plasmon. The lowest zero that is sharp, or has little loss, is the plasmon at 18.62 eV.", "For light polarised across c, the ε₂ of the transitions between bands is already over 1 at 0.3 eV, the lowest energy that is looked at, so no onset is given. A clear window, in which it stays under 1 just above the plasmon, is looked for only where the plasmon lies under 5 eV.", "At 633 nm, by axis, ε is 4.2 + 12i across c and 8.2 + 23i along c. Depending on the polarisation, it reflects 40% across c and 51% along c, a contrast of 11 points.", "The absorption of a small sphere of it in water has no strong, clear peak between 0.5 and 5 eV, but rises to 47 μm² per μm³ by 5 eV. The sphere's plasmon needs ε₁ near −3.5 and a small ε₂.", "From 2.63 eV to 3.37 eV, ε₁ is negative for one polarisation and positive for another, and that is the widest of several such stretches. But to count as hyperbolic it has to be larger in size than ε₂ in both, and no such range is 0.05 eV wide. Within that stretch it comes nearest at 2.92 eV, where ε is 8.7 + 15i across c and −4.5 + 16i along c."]}, "run_times": {"this_property": ["r²SCAN single point with independent-particle optics (8 atoms, 484 k-points, 155 bands, k·p interpolation between the k-points): 2.2 min on 4 vCPUs (AMD EPYC)."]}}